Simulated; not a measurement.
{"formula": "Y3Rh3Zn", "space_group": "Cmcm", "property": "optical response and colour of a metal", "method": {"name": "r²SCAN", "program": "dft", "known_error": "In our tests on 21 metals, its reflectance near 633 nm missed the measured one by 4 percentage points in the median, but by 19 to 28 in copper, TiN and AuAl₂, and in an earlier test by 38 in VN."}, "notes": ["The spectrum is that of independent particles, without local fields or spin–orbit coupling. The free electrons' damping isn't calculated, but taken as 0.1 eV. The transitions between bands are smeared by 0.1 eV, and their lifetimes, which would smooth peaks and dips, are left out.", "A reflectance is a flat surface's at normal incidence, and the colour is that of its mirror reflection in daylight. They and ε are means over polarisations. The film is free-standing and has that mean ε, and the sunlight is AM1.5G. The sphere is far smaller than the wavelength, and a value for a range is a mean over photon energy.", "The lowest plasmon is taken as the first energy at which ε₁ rises through zero with an ε₂ under 2, or under 5 if that zero is sharp. The strongest peak of energy loss can lie far higher. Over 8 eV ε₁ often grazes zero, so the plasmon can be many eV wide, and another zero could have counted. Its energy hasn't been tested against measurement."], "structure": {"cell": {"a": 4.086, "b": 10.17, "c": 13.648}, "sites": [["Y", "4c", 0, 0.0244, 0.25], ["Y", "8f", 0, 0.3027, 0.1034], ["Rh", "4c", 0, 0.7475, 0.25], ["Rh", "8f", 0, 0.4091, 0.5893], ["Zn", "4a", 0, 0, 0]], "relaxed_in": "r²SCAN", "starting_structure": "a calculated one from the Alexandria database"}, "values": {"unscreened_plasma_energy_of_free_electrons_eV": 3.08, "least_unscreened_plasma_energy_over_polarisations_eV": 2.75, "polarisation_of_plasmon_and_onset": "along a", "lowest_plasmon_eV": 12.27, "interband_onset_eV": null, "reflectance_percent": {"450 nm": 49, "550 nm": 49, "633 nm": 55, "650 nm": 56}, "permittivity_at_633_nm": {"ε1": -1.1, "ε2": 20}, "interband_ε2": {"0.5 eV": 51, "0.75 eV": 41, "1 eV": 32, "1.25 eV": 25, "1.5 eV": 22, "2 eV": 19, "3 eV": 14, "5 eV": 6.8}, "plasmonic_quality_−ε1/ε2_at_633_nm": 0.05, "colour_CIELAB": {"L*": 77, "a*": 3, "b*": 2, "C*": 4}, "sunlight_absorbed_by_an_opaque_piece_percent": 44, "daylight_through_a_10_nm_film_percent": 27, "width_of_hyperbolic_range_eV": 0.0, "absorption_of_a_small_sphere_in_water_um2_per_um3": {"400 to 700 nm": 15, "700 to 1350 nm": 5.2}, "mean_interband_ε2_from_800_to_2500_nm": 33}, "ground_state": {"method": "r²SCAN", "program": "dft", "energy_above_hull_meV_per_atom": 25, "magnetic_order": "none"}, "notes_on_the_results": {"notes": ["The free electrons' plasma energy is 3.08 eV (3.7 along a, 2.8 along b and 2.7 along c). The plasmon is given for light polarised along a, where the crystal conducts best. That polarisation's ε₁ first rises through zero at 2.83 eV, but with an ε₂ of 12 that is too damped to count as a plasmon. The lowest zero that is sharp, or has little loss, is the plasmon at 12.27 eV.", "For light polarised along a, the ε₂ of the transitions between bands is already over 1 at 0.3 eV, the lowest energy that is looked at, so no onset is given. A clear window, in which it stays under 1 just above the plasmon, is looked for only where the plasmon lies under 5 eV.", "At 633 nm, by axis, ε is −6.0 + 16i along a, 2.5 + 19i along b and 0.32 + 24i along c. Depending on the polarisation, it reflects 59% along a, 50% along b and 56% along c, a contrast of 8 points by the unrounded values.", "The absorption of a small sphere of it in water has no strong, clear peak between 0.5 and 5 eV, but rises to 75 μm² per μm³ by 5 eV. The sphere's plasmon needs ε₁ near −3.5 and a small ε₂.", "From 0.82 eV to 3.44 eV, ε₁ is negative for one polarisation and positive for another, and that is the widest of several such stretches. But to count as hyperbolic it has to be larger in size than ε₂ in both, and no such range is 0.05 eV wide. Within that stretch it comes nearest at 1.44 eV, where ε is −11 + 22i along a, 5.9 + 20i along b and 10 + 24i along c."]}, "run_times": {"this_property": ["r²SCAN single point with independent-particle optics (14 atoms, 288 k-points, 144-point k-mesh for the optics, 241 bands, k·p interpolation between the k-points): 77 s on 16 vCPUs (AMD EPYC)."]}}